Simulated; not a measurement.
{"material": "amorphous Si₇₈Y₂₂ oxynitride with 73% N", "nominal_atomic_percent": {"N": 42.39, "O": 15.68, "Si": 32.71, "Y": 9.23}, "how_its_cells_were_made": "The learned potential PET-MAD-S 1.6 cooled 6 melts of about 99 atoms (starting temperature 3700 to 4000 K) at 81 to 89 K/ps, with its pressure corrected to DFT's, to 45% of their starting temperature, and then to 300 K in a few ps. VASP, in r²SCAN+rVV10 without spin, then relaxed each glass's atoms and volume at 0 K. Springs kept the hot anions from pairing. So fast a quench leaves more disorder than a real glass has, and the composition may really crystallise or unmix.", "cell": "Number 5 of 6. One cell's values scatter about the glass's.", "atoms_in_the_cell": {"N": 42, "O": 16, "Si": 32, "Y": 10}, "structure": {"method": "A learned potential's quench, last relaxed in r²SCAN+rVV10 by our DFT code.", "cubic_cell_side_angstrom": 10.655, "positions_angstrom": {"N": [[5.41, 9.81, 4.42], [7.8, 2.53, 9.45], [7.14, 0.82, 0.78], [7.32, 5.1, 8.27], [8.51, 3.1, 4.09], [0.74, 6.88, 4.15], [0.73, 3.77, 0.45], [0.24, 1.84, 5.94], [5.29, 3.12, 8.15], [8.92, 9.14, 0.65], [0.33, 2.21, 3.06], [4.25, 5.09, 4.04], [3.84, 5.43, 7.62], [1.73, 4.38, 2.89], [3.93, 7.91, 0.43], [7.95, 0.54, 5.49], [4.46, 0.4, 1.49], [7.53, 7.74, 6.48], [1.85, 4.03, 6.31], [10.0, 5.1, 2.5], [5.42, 6.01, 1.74], [1.42, 6.98, 1.54], [1.31, 5.17, 8.83], [4.21, 8.31, 8.36], [7.93, 3.13, 6.81], [4.9, 5.2, 10.17], [2.02, 9.62, 1.93], [2.09, 6.94, 6.75], [0.82, 2.37, 8.55], [6.65, 5.21, 5.5], [8.82, 0.6, 2.76], [6.9, 7.25, 10.25], [8.91, 2.94, 1.31], [6.28, 7.19, 3.87], [6.4, 3.43, 1.35], [6.42, 9.01, 1.74], [4.71, 7.52, 5.85], [8.79, 10.07, 8.52], [3.35, 2.44, 4.0], [2.39, 9.13, 5.17], [5.95, 2.0, 5.08], [9.17, 5.47, 10.5]], "O": [[3.9, 3.68, 1.73], [3.11, 3.31, 9.44], [0.46, 8.88, 9.69], [8.36, 7.11, 2.1], [5.46, 9.91, 9.94], [9.91, 0.57, 0.04], [10.42, 8.08, 6.31], [2.14, 1.67, 1.17], [2.98, 10.37, 10.06], [10.45, 9.97, 4.33], [5.65, 0.08, 7.09], [2.9, 1.63, 6.78], [9.1, 7.1, 8.5], [8.1, 9.05, 3.91], [3.78, 7.78, 3.18], [9.28, 5.63, 6.3]], "Si": [[7.67, 8.03, 1.0], [3.75, 7.16, 7.24], [3.97, 9.03, 9.8], [2.73, 8.08, 1.73], [6.14, 0.35, 5.55], [9.32, 2.24, 2.82], [8.7, 0.16, 1.11], [1.28, 2.91, 1.85], [7.49, 2.51, 0.43], [6.97, 3.37, 8.32], [2.82, 0.2, 1.08], [9.82, 4.36, 0.94], [5.84, 10.39, 0.86], [6.34, 6.9, 5.59], [8.08, 6.08, 9.42], [4.31, 4.35, 8.85], [3.28, 3.96, 3.28], [2.06, 5.33, 7.34], [0.88, 5.87, 2.76], [3.98, 8.71, 4.82], [1.43, 2.47, 6.96], [6.55, 8.82, 3.45], [5.14, 4.45, 1.03], [8.89, 10.43, 4.28], [7.64, 2.3, 5.31], [9.78, 9.75, 9.82], [7.83, 4.87, 6.63], [1.25, 7.79, 5.52], [9.13, 7.26, 6.82], [1.4, 3.61, 9.52], [5.25, 6.76, 0.18], [4.85, 6.43, 3.28]], "Y": [[1.61, 0.72, 4.55], [0.12, 3.9, 4.76], [4.09, 1.17, 8.45], [5.21, 1.94, 2.86], [6.87, 9.12, 8.18], [9.43, 1.51, 7.98], [7.7, 5.19, 3.02], [0.42, 6.77, 9.99], [10.46, 8.52, 2.62], [4.37, 3.62, 5.84]]}}, "density": {"method": "The volume that VASP's r²SCAN+rVV10 gave after the learned potential's quench.", "known_error": "It was 4% from the measured density (root mean square) in 45 oxide glasses and dense films.", "g_per_cm3": 3.61}, "thermal_conductivity": {"method": "Calculated by the harmonic theory of Allen and Feldman, in r²SCAN+rVV10 without spin, by our plane-wave PAW DFT code. That relaxed the cell's atoms again at its volume, to 0.003 eV/Å, and found its force constants by perturbation theory, at 500 eV and Γ. They were interpolated to 4×4×4 wavevectors, with the long-ranged forces of the Born charges. A mode's diffusivity sums its couplings to the others by the heat flux, and we gave that sum's delta function a Gaussian's standard deviation of 1.6 meV, which is four spacings of the lower half of the modes. The modes have Bose–Einstein statistics, and the structure is frozen at every temperature. Anharmonicity, the long free paths of sound waves, any electrons' heat and a film's interfaces are left out.", "known_error": "It usually reads low, and it failed its check on films. For about 55 bulk oxide glasses at room temperature, it gave a median 0.8 of the measured value, and 0.65 to 1.1 for eight in ten. About a quarter of those were measured as diffusivities, which we multiplied by our own heat capacities. For 19 oxide and nitride films the median was 0.8 too, but that range was 0.5 to 1.6, and it predicted the changes between one laboratory's films no better than assuming none. In–Zn and In–Ga–Zn oxides read 0.45 to 0.75, and no oxide of Hf or Zr could be checked. Other temperatures are nearly unchecked, and the cold values can be much lower still, as Si₃N₄'s was at 100 K.", "at_300_k_w_per_m_k": 0.945, "along_x_y_and_z_at_300_k_w_per_m_k": [0.891, 0.976, 0.968], "by_temperature_w_per_m_k": {"100 K": 0.374, "150 K": 0.579, "200 K": 0.737, "250 K": 0.856, "300 K": 0.945, "400 K": 1.07, "500 K": 1.14, "600 K": 1.18}}, "dielectric_response": {"method": "Perturbation theory in r²SCAN+rVV10 by our DFT code, on a shifted 2×2×2 mesh, with the ions' part from the harmonic modes at Γ. One soft mode can dominate that part in a cell.", "known_error": "These weren't themselves checked against measurements. In 356 oxide cells both constants were a median 2% above those of a method in VASP, whose static constant erred by about 25% against measured oxides. That one was 1.6 to 1.8 times too high for five of nine films with much La or Zr, and only 0.4 to 0.6 of the four highest measured constants, those of Nb₂O₅, SrTa₂O₆, LaLuO₃ and a bismuth borate.", "electronic_dielectric_constant": 4.04, "static_dielectric_constant": 11.4, "mean_born_charges_e": {"N": -2.5, "O": -2.12, "Si": 3.2, "Y": 3.65}}, "run_times": ["r²SCAN+rVV10 relaxation, perturbation theory with a field and Allen–Feldman sums in our DFT code (100 atoms): 278 s on 16 vCPUs (AMD EPYC)."]}